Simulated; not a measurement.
{"defect": "interstitial H", "place": "0.9 Å from the electrode's outer plane at interface 1", "stack": "amorphous HfO₂ between Ti₃AlC(001) electrodes", "series": ["Interstitial H, in a stack of amorphous HfO₂ between Ti₃AlC(001) electrodes, by its depth", "Interstitials at interface 1, in a stack of amorphous HfO₂ between Ti₃AlC(001) electrodes, by the element", "Interstitial H at the interface, for amorphous HfO₂ between electrodes, by the electrode"], "model": "The clean cell has 285 atoms and an area of 139 Å², with sides of 11.8 and 11.8 Å. It repeats the electrode and the oxide with no vacuum, so it's a shorted capacitor with two interfaces, whose outer planes of metal are 18.5 Å apart. The electrode is 5 atomic planes of cubic antiperovskite Ti₃AlC(001), ending in its planes of Ti and Al, as a stand-in for TiAlC. It has r²SCAN's lattice. The oxide has its exact formula, with no further oxygen for the electrode. So thin a glass lies partly in layers along the electrodes. The learned potential PET-MAD melted the oxide and cooled it over 19 ps to its bulk's density, with springs that kept the electrode whole and the layers from mixing. r²SCAN took the lowest of 3 such stacks, tried 14 local disturbances on it (none of the last round lowered it by over 0.06 eV), and relaxed its atoms and period. It is one model, and a real interface has many structures. A barrier comes from a straight line through the oxide's inner potentials, extended towards the metal, though in a glass they can bend. ", "method": "Plane-wave PAW DFT, with waves that fade out about a cutoff of 510 eV and end at 561, a shifted 2×2×1 k-mesh and 0.2 eV of Gaussian smearing, extrapolated to none. The meta-GGA r²SCAN relaxed all the atoms. The screened hybrid HSE06, the meta-GGA LAK and the GGA PBEsol are single points on its structures. Each functional's last run had a search for lower electronic states, and a free spin unless a note says otherwise. A hybrid gives the oxide the widest gap of these, and is the least suited to the metal. The learned potential PET-MAD tried it in 14 voids of this region, and relaxed 25 more starts around the best. r²SCAN relaxed 5 of the resulting forms. Before r²SCAN's lowest form was chosen, another learned potential relaxed 64 distortions of the best so far, and r²SCAN relaxed 3 of the new forms that it gave. The lattice is the clean stack's. Every formation energy includes r²SCAN's step to a 4×4×1 mesh, which is +0.00 eV. The oxide's band edges are its bulk's in the same functional, lined up by the potential at its inner atoms. A glass's lie in the tails of its bands. The cell is neutral, so any charge on the defect comes from the electrodes, whose Fermi level sets it. Every value is for this cell's 7.2 × 10¹³ defects per cm², with no correction to a lone defect. Inside the oxide that density favours smaller charges, lowers a positive defect's levels and raises a negative one's. No value has vibrations or temperature.", "known_errors": "Against 10 measured barriers for electrons, in stacks with stoichiometric interfaces, HSE06 was 1.34 eV off on average (42% of their size), mostly too low. That failed our check, as it did no better between like cases than predicting no change. Against 8 measured barriers for electrons, in stacks with oxidised interfaces, HSE06 was 0.80 eV off on average (25% of their size), mostly too low. That failed our check, as it did no better between like cases than predicting no change. A defect's shift of the barrier had the measured sign in 9 of 9 cases in HSE06, as a median over sites, though 7 of those medians were under 0.1 eV. No formation energy or size of a shift was checked. Where this model's barriers differ from a real gate's, a defect inside the oxide can take another charge there, and its energy differs by about its charge times that. In r²SCAN, doubling the cell's area (at one k-point) lowered the formation energies of charged defects inside the oxide by 0.07 to 0.21 eV in HfO₂ (four cases, averaging 3.5% of their mean size) and by 0.4 to 0.5 eV in SiO₂ (three, 23%). It moved two in amorphous Al₂O₃ by −0.1 and +0.7 eV, the second of which had rebuilt the small cell's glass, and two at an interface by up to 0.06 eV. A harder search, from other random starts, agreed within 0.02 eV in 22 of 23 sampled cases, and lowered one O vacancy in a glass by 1.4 eV (23%). Both used only PET-MAD. Further starts from another learned potential lowered 5 of 50 cases by over 0.1 eV, by a median of 0.4 eV (19%) and up to 4.8, and the method says whether this case had those. No search annealed, so a lower form can still be missed, above all in a glass.", "notes": ["In r²SCAN and PBEsol the oxide's inner atoms hold a little charge at the Fermi level, in the tails of the electrode's states or in states of their own.", "With a free spin HSE06 makes a false magnet of this electrode (0.10 μB on its average atom), so its values here have no spin."], "conventions": "A formation energy exchanges atoms with H₂ molecules. Edges and peaks count from the Fermi level, and the near atoms' places from the defect, with z rising through the oxide from interface 1 to 2. The barrier runs from the Fermi level to the oxide's conduction edge. The bands' shift fades towards a far electrode because the two are shorted. The barrier's shift follows that of the bands back to the nearer interface, and a positive one raises the electrode's effective work function.", "formation_energy_eV": {"HSE06": -0.32, "LAK": -0.35, "r²SCAN": -0.38, "PBEsol": -0.46}, "electron_barrier_of_the_clean_interface_eV": {"HSE06": 1.19, "LAK": 0.94, "r²SCAN": 0.91, "PBEsol": 0.75}, "shift_of_that_barrier_eV": {"HSE06": 0.04, "LAK": 0.05, "r²SCAN": 0.04, "PBEsol": 0.03}, "agreement_of_the_functionals": {"formation_energy": "the same sign in all, with a spread of 0.14 eV, or 37% of its mean size", "shift_of_the_barrier": "the same sign in all, with a spread of 0.02 eV"}, "relaxed_structure": {"r²SCAN": {"bonds_angstrom": {"H286": {"Al91": 1.79, "Ti84": 1.96, "Ti90": 1.97}}, "largest_move_of_a_host_atom_angstrom": {"within 5 Å": 0.24, "beyond": 0.09}, "near_atoms_angstrom": {"H286": [0.0, 0.0, 0.0], "Al91": [-1.09, -1.15, -0.83], "Ti84": [1.71, -0.59, -0.77], "Ti90": [-0.62, 1.72, -0.73], "O185": [1.92, -0.8, 1.24], "O149": [-0.78, 1.83, 1.56], "O140": [-1.44, -2.11, 0.86], "Hf154": [0.47, -2.11, 1.94], "Al89": [1.96, 2.1, -1.15], "Ti72": [0.51, 0.56, -3.09], "O112": [-0.95, -0.72, 2.99], "C64": [1.94, -0.91, -2.86], "C73": [-0.97, 2.0, -2.84], "Hf113": [1.08, 2.99, 1.7], "Ti65": [0.42, -2.36, -2.77], "Ti74": [-2.38, 0.45, -2.74], "Hf265": [-2.81, -1.57, 2.37]}}}, "other_minima_without_the_electronic_search": {"r²SCAN": [{"eV_higher": 0.07, "bonded_to": "two Ti"}, {"eV_higher": 0.1, "bonded_to": "three Ti"}, {"eV_higher": 0.2, "bonded_to": "two Ti"}, {"eV_higher": 0.48, "bonded_to": "three Ti and one Al"}, {"eV_higher": 1.31, "bonded_to": "two Ti"}]}, "electrons": {"HSE06": {"oxide_edges_nearest_the_defect_in_the_clean_stack_eV": {"valence": -4.36, "conduction": 1.19}, "bader_electrons_gained_by_the_electrode": -0.7, "bader_charges": {"H286": -0.81, "Al91": 0.15, "Ti84": 1.32, "Ti90": 1.1}, "their_changes_from_the_clean_stack": {"Al91": 0.55, "Ti84": 0.07, "Ti90": 0.09}, "shift_of_the_oxide's_bands_eV_by_distance_from_that_interface": {"4 Å": 0.02, "7 Å": 0.02, "9 Å": 0.02, "12 Å": 0.02, "14 Å": 0.01}}, "LAK": {"oxide_edges_nearest_the_defect_in_the_clean_stack_eV": {"valence": -3.65, "conduction": 0.94}, "bader_electrons_gained_by_the_electrode": -0.72, "bader_charges": {"H286": -0.85, "Al91": -0.06, "Ti84": 1.43, "Ti90": 1.22}, "their_changes_from_the_clean_stack": {"Al91": 0.6, "Ti84": 0.05, "Ti90": 0.06}, "spin_on_the_near_atoms_muB": 0.07, "shift_of_the_oxide's_bands_eV_by_distance_from_that_interface": {"4 Å": 0.03, "7 Å": 0.03, "9 Å": 0.03, "12 Å": 0.02, "14 Å": 0.01}}, "r²SCAN": {"oxide_edges_nearest_the_defect_in_the_clean_stack_eV": {"valence": -3.54, "conduction": 0.91}, "bader_electrons_gained_by_the_electrode": -0.7, "bader_charges": {"H286": -0.82, "Al91": 0.1, "Ti84": 1.31, "Ti90": 1.12}, "their_changes_from_the_clean_stack": {"Al91": 0.56, "Ti84": 0.06, "Ti90": 0.08}, "spin_on_the_near_atoms_muB": 0.03, "shift_of_the_oxide's_bands_eV_by_distance_from_that_interface": {"4 Å": 0.02, "7 Å": 0.02, "9 Å": 0.02, "12 Å": 0.01, "14 Å": 0.01}}, "PBEsol": {"oxide_edges_nearest_the_defect_in_the_clean_stack_eV": {"valence": -3.14, "conduction": 0.75}, "bader_electrons_gained_by_the_electrode": -0.65, "bader_charges": {"H286": -0.77, "Al91": 0.26, "Ti84": 1.18, "Ti90": 1.01}, "their_changes_from_the_clean_stack": {"Al91": 0.49, "Ti84": 0.06, "Ti90": 0.08}, "spin_on_the_near_atoms_muB": 0.0, "shift_of_the_oxide's_bands_eV_by_distance_from_that_interface": {"4 Å": 0.02, "7 Å": 0.02, "9 Å": 0.02, "12 Å": 0.01, "14 Å": 0.01}}}, "run_times": ["survey of an interstitial's places with the learned potential PET-MAD (286 atoms): 93 s on 16 vCPUs (AMD EPYC).", "search of the defect's forms with the learned potential PET-MAD (286 atoms): 367 s on 16 vCPUs (AMD EPYC).", "relaxation with r²SCAN (285 atoms): 162 s on 16 vCPUs (AMD EPYC).", "single point with r²SCAN, 3 runs (285 to 286 atoms): 2,310 to 3,974 s each on 32 vCPUs (AMD EPYC, Intel Xeon).", "relaxation with r²SCAN, 9 runs (285 to 286 atoms): 981 to 1,888 s each on 32 vCPUs (AMD EPYC, Intel Xeon).", "relaxations with a learned potential, and not DFT (286 atoms): 12 s on one shared H100.", "single point with r²SCAN, 2 runs (285 to 286 atoms): 123 to 148 s each on one H200.", "single point with HSE06, 3 runs (285 to 286 atoms): 105 to 978 s each on one H200.", "single point with LAK, 2 runs (285 to 286 atoms): 3,416 to 5,171 s each on 32 vCPUs (AMD EPYC).", "single point with PBEsol, 2 runs (285 to 286 atoms): 693 to 959 s each on 32 vCPUs (AMD EPYC, Intel Xeon)."]}